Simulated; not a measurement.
{"formula": "BaAgAs", "space_group": "P6_3/mmc", "property": "point defect", "of": {"defect": "Ag on Ba's site"}, "method": {"name": "r²SCAN+rVV10 supercell at one k-point, searched from several starting structures in PBEsol, corrected for its size, and set against HSE06's band edges", "program": "VASP 6.6.1, with our DFT code for the band edges and the permittivity, and pydefect 0.10.1 for the correction"}, "notes": ["Where Ag has a partly filled d or f shell, its levels are less sure, since r²SCAN misplaces such a shell.", "Only the nearest neighbours are listed, so longer bonds may be left out."], "caution": "Some of these results are doubtful; see the notes after them.", "values": {"host_band_gap_eV": 0.69, "stable_charges": [0, -1], "transition_levels": [{"charges": "0/-1", "above_valence_band_eV": 0.01, "below_conduction_band_eV": 0.68, "kind": "shallow acceptor"}], "formation_energy_with_fermi_level_at_valence_band_top_eV": {"0": 1.13, "-1": 1.13}, "formation_energy_with_fermi_level_in_mid_gap_eV": 0.79, "growth_for_these_energies": {"favours_the_defect": "most", "chemical_potentials_from_elements_at_0_K_eV": {"Ag": 0.0, "Ba": -2.67}, "in_equilibrium_with": ["elemental Ag", "solid BaAs₃ from the Materials Project"]}, "opposite_growth": {"chemical_potentials_from_elements_at_0_K_eV": {"Ag": 0.0, "Ba": -1.08}, "in_equilibrium_with": ["elemental Ag", "solid Ba₃As₂ (structure by analogy)"], "adds_to_formation_energy_eV": 1.59}}, "structure": {"cell": {"a": 4.607, "c": 8.91}, "sites": [["Ba", "2a", 0, 0, 0], ["Ag", "2c", "1/3", "2/3", 0.25], ["As", "2d", "1/3", "2/3", 0.75]], "relaxed_in": "r²SCAN+rVV10", "starting_structure": "a measured one from the Crystallography Open Database"}, "ground_state": {"method": "r²SCAN+rVV10", "program": "our DFT code", "energy_above_hull_meV_per_atom": 0, "magnetic_order": "none"}, "notes_on_the_results": {"notes": ["Charges from +1 to −3 were calculated, in a supercell of 48 atoms whose images lie 12.0 Å apart. There, at one mean-value k-point, away from Γ, VASP relaxed 17 defect structures with PBEsol, and then, with r²SCAN+rVV10, the best at each charge that the defect held. A relaxation stops, often at its first step in the second functional, once it is predicted to gain under 4 meV more in the first or 8 meV in the second, and that gain is counted. One that runs out of steps may have up to 50 meV left. The size correction (after Kumagai and Oba) uses a static permittivity of 20 to 22 by axis, from our DFT code's perturbation theory with r²SCAN. That functional gives this crystal a direct gap of only 0.41 eV, so the permittivity is a rough one, from a coarse k-mesh that avoids the points of high symmetry.", "Aligned by the mean electrostatic potential, HSE06's valence-band top lies 0.20 eV below r²SCAN+rVV10's, and its conduction-band bottom 0.19 eV above r²SCAN+rVV10's, whose gap is 0.30 eV with the supercell's settings. Unless it is said below, a deep level stays put while those edges move, so its depth changes by that edge's shift.", "The level (0/−1) is shallow: no deeper state of its hole was found by a search that began in PBEsol, and a hydrogen-like model with a calculated band mass of 0.18 free-electron masses binds it by under 0.01 eV.", "At a charge of −1, it has 2 As at 2.72 Å, 4 Ag at 2.81 to 3.57 Å and 5 Ba at 3.43 to 4.59 Å, where Ba had 6 Ag at 3.47 Å, 6 As at 3.47 Å and 8 Ba at 4.45 to 4.61 Å (of which 3 Ba are now 5.26 to 5.77 Å away, 2 Ag are now 4.28 Å away and 4 As are now 3.72 to 4.52 Å away), and lies 1.2 Å off the site.", "The remaining notes are on the crystal's structure and ground state.", "In r²SCAN+rVV10, a gap as narrow as this crystal's is often half the real one, or less."], "on_the_method": {"known_error": "This sort of defect wasn't checked systematically, but donors' levels deeper than 0.1 eV were 0.4 eV from measured ones on average, and anion vacancies' 0.6 eV; formation energies were 0.5 eV off for Schottky and Frenkel pairs, nearly all in halides, and a like calculation of neutral oxygen vacancies was 0.8 eV off."}}, "run_times": {"this_property": ["Our DFT code, r²SCAN single point, 2 runs (6 atoms): 6 s (75 k-points) and 8 s (320 k-points) on 4 vCPUs (AMD EPYC).", "Our DFT code, r²SCAN single point with band energies, 2 runs (6 atoms, 196 k-points): 8 s (bands at 3 k-points) and 19 s (bands at 76 k-points) on 4 vCPUs (AMD EPYC).", "Our DFT code, HSE06 single point (6 atoms, 108 k-points): 23 s on 16 vCPUs (Intel Xeon).", "Our DFT code, r²SCAN single point with band energies (6 atoms, 196 k-points, bands at 4 k-points): 10 s on 4 vCPUs (Intel Xeon).", "Our DFT code, r²SCAN DFPT permittivity and Born charges with their ground state (6 atoms, 75 k-points): 5.0 min on 4 vCPUs (Intel Xeon).", "Our DFT code, r²SCAN DFPT Γ-point phonons with their ground state (6 atoms, 75 k-points): 16 min on 4 vCPUs (Intel Xeon).", "pydefect, finite-size charge corrections, 15 runs: 2 to 4 s each on 4 vCPUs, summing to 37 s.", "Its runs, timed or not, include those on the perfect crystal, and any on an element, but not those behind its hull of competing phases."]}}